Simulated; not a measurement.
{"material": "AlAs₀.₁₈₇₅P₀.₈₁₂₅/Zn₀.₆₂₅Cd₀.₃₇₅S on Al₀.₃₁₂₅Ga₀.₆₈₇₅P(110)", "family": "junctions between semiconductors of different families", "design": {"substrate": "Al0.3125Ga0.6875P", "face": "110", "first": "AlAs0.1875P0.8125", "second": "Zn0.625Cd0.375S"}, "junction": "AlAs₀.₁₈₇₅P₀.₈₁₂₅/Zn₀.₆₂₅Cd₀.₃₇₅S on Al₀.₃₁₂₅Ga₀.₆₈₇₅P(110)", "substrate": "Al0.3125Ga0.6875P", "face": "110", "method": "VASP. Each layer is strained to the substrate's lattice and relaxed in r²SCAN+rVV10. Its band edges are HSE06's, plus the shift that spin–orbit coupling gives the valence edge in r²SCAN. A superlattice of the two, relaxed in r²SCAN, lines them up. An alloy's conduction edge is the centre of its lowest unfolded valley. Its valence edge comes from the centre of its cell's three top levels, split again by the standard three-band formula, with its parents' calculated splitting under this strain and the cell's own strength of spin–orbit coupling.", "check_against_measurements": {"summary": "Against 14 measured junctions between families, the barrier for holes missed by 0.38 eV on average and by up to 0.75. Ten have germanium or its tin alloy as one side, six of them from one laboratory, and all ten steps came out too large in size. Only two join a III–V to a II–VI, and both came out about 0.2 eV too small. The other two, with silicon and copper chloride, came out 0.6 eV too small, and silicon-rich layers were left out of these rules after that was seen. Ten were measured on (001), where the offset depends on the interface's make-up, and all were calculated on (110). Barriers for electrons missed by 0.34 on average, their changes were no better than predicting none, and the gaps weren't scored.", "properties": {"barrier for holes": {"bar": "missed, with values 0.38 eV off on average against a bar of 0.34, though its error in a change is 0.17 where predicting no change has 0.49", "least_change_taken_as_resolved": "0.65 eV"}}, "failed": {"barrier for electrons": "an error in a change of 0.34 eV, against a bar of 0.17 and 0.33 for predicting no change"}}, "limits": "The atoms are at rest and the interfaces abrupt. Each layer is taken as coherent and uniform, whether or not it could be grown so. This method's gaps are mostly too small, by up to about 0.3 eV in cubic III–V compounds, 0.5 in cubic II–VI ones and 0.9 in ZnO, so it can close a narrow gap that is really open. Real interfaces between families mix and dope each other, which is left out. Against the centre of the top levels in cells of 256 atoms, in r²SCAN without spin–orbit coupling, an alloy's valence edge was mostly within 0.04 eV, but up to 0.12 too low in alloys of very unlike anions, whose highest, partly localised level lay up to 0.18 above it. The small cell also mixes the valleys, so the conduction edge can lie 0.3 eV above the cell's lowest level, and is then uncertain by about 0.1.", "definition": "A barrier is the step in energy that a carrier meets in passing from the first layer into the second, as the mean of the superlattice's two interfaces. For electrons it is the second layer's conduction edge less the first's, and for holes the first layer's valence edge less the second's.", "barriers_eV": {"HSE06": {"electrons": -0.023, "holes": 0.708}, "HSE06 with spin–orbit coupling": {"electrons": -0.023, "holes": 0.726}}, "alignment_as_calculated": "of type II, with electrons in the second layer and holes in the first, whose edges lie 2.00 eV apart, though its smaller barrier is near enough to zero for the method's error to change the type", "first_layer": {"material": "AlAs0.1875P0.8125", "cell": "one special quasirandom structure of 32 atoms", "unstrained_a_by_Vegards_law_A": 5.501, "mean_strain_in_plane_percent": -1.04, "strain_along_growth_axis_percent": 0.65, "mean_tensile_stress_in_plane_GPa": -1.9, "mean_bond_lengths_A": {"Al–As": 2.42, "Al–P": 2.36}, "band_gap_eV": {"HSE06": 2.046, "HSE06 with spin–orbit coupling": 2.02}, "HSE06_valleys_above_conduction_edge_eV": {"X": [0.07, 0.07, 0.0], "Δ": [0.22, 0.24, 0.17], "L": [1.49, 1.49, 1.32, 1.32], "Γ": [1.91]}, "splitting_of_top_two_valence_bands_from_its_parents_under_this_strain_eV": 0.066, "small_cells_own_highest_level_above_the_valence_edge_eV": 0.001, "structure_before_relaxing": {"cell_A": [[7.699, 0.0, 0.0], [0.0, 10.888, 0.0], [0.0, 0.0, 7.828]], "symbols": ["Al", "As", "Al", "As", "Al", "P", "Al", "P", "Al", "As", "Al", "P", "Al", "P", "Al", "P", "Al", "P", "Al", "P", "Al", "P", "Al", "P", "Al", "P", "Al", "P", "Al", "P", "Al", "P"], "positions_A": [[0.0, 0.0, 0.979], [0.0, 1.361, 2.936], [1.925, 2.722, 2.936], [1.925, 4.083, 0.979], [0.0, 0.0, 4.893], [0.0, 1.361, 6.85], [1.925, 2.722, 6.85], [1.925, 4.083, 4.893], [0.0, 5.444, 0.979], [0.0, 6.805, 2.936], [1.925, 8.166, 2.936], [1.925, 9.527, 0.979], [0.0, 5.444, 4.893], [0.0, 6.805, 6.85], [1.925, 8.166, 6.85], [1.925, 9.527, 4.893], [3.849, 0.0, 0.979], [3.849, 1.361, 2.936], [5.774, 2.722, 2.936], [5.774, 4.083, 0.979], [3.849, 0.0, 4.893], [3.849, 1.361, 6.85], [5.774, 2.722, 6.85], [5.774, 4.083, 4.893], [3.849, 5.444, 0.979], [3.849, 6.805, 2.936], [5.774, 8.166, 2.936], [5.774, 9.527, 0.979], [3.849, 5.444, 4.893], [3.849, 6.805, 6.85], [5.774, 8.166, 6.85], [5.774, 9.527, 4.893]]}, "structure_after_relaxing": {"cell_A": [[7.699, 0.0, 0.0], [0.0, 10.888, 0.0], [0.0, 0.0, 7.83]], "symbols": ["Al", "As", "Al", "As", "Al", "P", "Al", "P", "Al", "As", "Al", "P", "Al", "P", "Al", "P", "Al", "P", "Al", "P", "Al", "P", "Al", "P", "Al", "P", "Al", "P", "Al", "P", "Al", "P"], "positions_A": [[0.0, -0.028, 0.937], [-0.008, 1.341, 2.942], [1.966, 2.727, 2.979], [1.938, 4.075, 0.965], [-0.006, -0.037, 4.935], [-0.009, 1.344, 6.845], [1.933, 2.683, 6.811], [1.939, 4.079, 4.91], [-0.042, 5.453, 0.937], [-0.005, 6.808, 2.944], [1.965, 8.208, 2.936], [1.939, 9.52, 0.964], [-0.002, 5.418, 4.935], [-0.006, 6.813, 6.843], [1.934, 8.165, 6.852], [1.939, 9.519, 4.908], [3.849, 0.016, 0.971], [3.859, 1.341, 2.943], [5.734, 2.763, 2.938], [5.758, 4.074, 0.964], [3.856, 0.007, 4.902], [3.858, 1.342, 6.845], [5.765, 2.719, 6.849], [5.76, 4.076, 4.908], [3.889, 5.497, 0.972], [3.856, 6.809, 2.944], [5.735, 8.217, 2.942], [5.76, 9.521, 0.964], [3.853, 5.462, 4.902], [3.855, 6.809, 6.844], [5.765, 8.173, 6.846], [5.76, 9.519, 4.908]]}}, "second_layer": {"material": "Zn0.625Cd0.375S", "cell": "one special quasirandom structure of 32 atoms", "unstrained_a_by_Vegards_law_A": 5.556, "mean_strain_in_plane_percent": -2.02, "strain_along_growth_axis_percent": 1.79, "mean_tensile_stress_in_plane_GPa": -2.3, "mean_bond_lengths_A": {"Cd–S": 2.502, "Zn–S": 2.327}, "band_gap_eV": {"HSE06": 2.731, "HSE06 with spin–orbit coupling": 2.724}, "HSE06_valleys_above_conduction_edge_eV": {"Γ": [0.0], "X": [1.54, 1.54, 1.27], "L": [1.63, 1.64, 1.35, 1.35], "Δ": [1.67, 1.67, 1.43]}, "splitting_of_top_two_valence_bands_from_its_parents_under_this_strain_eV": 0.055, "small_cells_own_highest_level_above_the_valence_edge_eV": 0.025, "structure_before_relaxing": {"cell_A": [[7.699, 0.0, 0.0], [0.0, 10.888, 0.0], [0.0, 0.0, 7.954]], "symbols": ["Zn", "S", "Zn", "S", "Zn", "S", "Zn", "S", "Zn", "S", "Zn", "S", "Cd", "S", "Cd", "S", "Zn", "S", "Zn", "S", "Cd", "S", "Zn", "S", "Cd", "S", "Zn", "S", "Cd", "S", "Cd", "S"], "positions_A": [[0.0, 0.0, 0.994], [0.0, 1.361, 2.983], [1.925, 2.722, 2.983], [1.925, 4.083, 0.994], [0.0, 0.0, 4.971], [0.0, 1.361, 6.96], [1.925, 2.722, 6.96], [1.925, 4.083, 4.971], [0.0, 5.444, 0.994], [0.0, 6.805, 2.983], [1.925, 8.166, 2.983], [1.925, 9.527, 0.994], [0.0, 5.444, 4.971], [0.0, 6.805, 6.96], [1.925, 8.166, 6.96], [1.925, 9.527, 4.971], [3.849, 0.0, 0.994], [3.849, 1.361, 2.983], [5.774, 2.722, 2.983], [5.774, 4.083, 0.994], [3.849, 0.0, 4.971], [3.849, 1.361, 6.96], [5.774, 2.722, 6.96], [5.774, 4.083, 4.971], [3.849, 5.444, 0.994], [3.849, 6.805, 2.983], [5.774, 8.166, 2.983], [5.774, 9.527, 0.994], [3.849, 5.444, 4.971], [3.849, 6.805, 6.96], [5.774, 8.166, 6.96], [5.774, 9.527, 4.971]]}, "structure_after_relaxing": {"cell_A": [[7.699, 0.0, 0.0], [0.0, 10.888, 0.0], [0.0, 0.0, 7.998]], "symbols": ["Zn", "S", "Zn", "S", "Zn", "S", "Zn", "S", "Zn", "S", "Zn", "S", "Cd", "S", "Cd", "S", "Zn", "S", "Zn", "S", "Cd", "S", "Zn", "S", "Cd", "S", "Zn", "S", "Cd", "S", "Cd", "S"], "positions_A": [[-0.0, 0.085, 1.042], [-0.0, 1.342, 2.999], [1.882, 2.68, 2.97], [1.807, 3.945, 1.017], [-0.0, 0.078, 4.954], [-0.0, 1.267, 7.0], [1.879, 2.659, 7.049], [1.917, 3.809, 5.003], [0.0, 5.385, 1.042], [-0.0, 6.858, 2.857], [1.882, 8.246, 2.949], [1.924, 9.676, 1.117], [0.0, 5.426, 4.936], [0.0, 6.646, 7.118], [1.875, 8.289, 7.035], [1.811, 9.543, 4.873], [3.849, 0.086, 1.05], [3.849, 1.474, 2.881], [5.817, 2.68, 2.97], [5.892, 3.945, 1.017], [3.849, 0.111, 4.98], [3.849, 1.407, 7.138], [5.82, 2.659, 7.049], [5.782, 3.809, 5.003], [3.849, 5.393, 1.047], [3.849, 6.997, 2.985], [5.816, 8.246, 2.949], [5.775, 9.676, 1.117], [3.849, 5.396, 4.924], [3.849, 6.785, 6.984], [5.824, 8.289, 7.035], [5.888, 9.543, 4.873]]}}, "superlattice_before_relaxing": {"cell_A": [[7.699, 0.0, 0.0], [0.0, 10.888, 0.0], [0.0, 0.0, 31.656]], "symbols": ["Al", "As", "Al", "As", "Al", "P", "Al", "P", "Al", "As", "Al", "P", "Al", "P", "Al", "P", "Al", "P", "Al", "P", "Al", "P", "Al", "P", "Al", "P", "Al", "P", "Al", "P", "Al", "P", "Al", "As", "Al", "As", "Al", "P", "Al", "P", "Al", "As", "Al", "P", "Al", "P", "Al", "P", "Al", "P", "Al", "P", "Al", "P", "Al", "P", "Al", "P", "Al", "P", "Al", "P", "Al", "P", "Zn", "S", "Zn", "S", "Zn", "S", "Zn", "S", "Zn", "S", "Zn", "S", "Cd", "S", "Cd", "S", "Zn", "S", "Zn", "S", "Cd", "S", "Zn", "S", "Cd", "S", "Zn", "S", "Cd", "S", "Cd", "S", "Zn", "S", "Zn", "S", "Zn", "S", "Zn", "S", "Zn", "S", "Zn", "S", "Cd", "S", "Cd", "S", "Zn", "S", "Zn", "S", "Cd", "S", "Zn", "S", "Cd", "S", "Zn", "S", "Cd", "S", "Cd", "S"], "positions_A": [[0.0, 10.86, 0.937], [7.691, 1.341, 2.942], [1.966, 2.727, 2.979], [1.938, 4.075, 0.965], [7.693, 10.851, 4.935], [7.69, 1.344, 6.845], [1.933, 2.683, 6.811], [1.939, 4.079, 4.91], [7.657, 5.453, 0.937], [7.694, 6.808, 2.944], [1.965, 8.208, 2.936], [1.939, 9.52, 0.964], [7.697, 5.418, 4.935], [7.693, 6.813, 6.843], [1.934, 8.165, 6.852], [1.939, 9.519, 4.908], [3.849, 0.016, 0.971], [3.859, 1.341, 2.943], [5.734, 2.763, 2.938], [5.758, 4.074, 0.964], [3.856, 0.007, 4.902], [3.858, 1.342, 6.845], [5.765, 2.719, 6.849], [5.76, 4.076, 4.908], [3.889, 5.497, 0.972], [3.856, 6.809, 2.944], [5.735, 8.217, 2.942], [5.76, 9.521, 0.964], [3.853, 5.462, 4.902], [3.855, 6.809, 6.844], [5.765, 8.173, 6.846], [5.76, 9.519, 4.908], [0.0, 10.86, 8.768], [7.691, 1.341, 10.772], [1.966, 2.727, 10.809], [1.938, 4.075, 8.796], [7.693, 10.851, 12.765], [7.69, 1.344, 14.675], [1.933, 2.683, 14.641], [1.939, 4.079, 12.74], [7.657, 5.453, 8.767], [7.694, 6.808, 10.774], [1.965, 8.208, 10.766], [1.939, 9.52, 8.795], [7.697, 5.418, 12.765], [7.693, 6.813, 14.673], [1.934, 8.165, 14.682], [1.939, 9.519, 12.738], [3.849, 0.016, 8.801], [3.859, 1.341, 10.773], [5.734, 2.763, 10.769], [5.758, 4.074, 8.795], [3.856, 0.007, 12.732], [3.858, 1.342, 14.676], [5.765, 2.719, 14.679], [5.76, 4.076, 12.738], [3.889, 5.497, 8.802], [3.856, 6.809, 10.775], [5.735, 8.217, 10.772], [5.76, 9.521, 8.795], [3.853, 5.462, 12.733], [3.855, 6.809, 14.674], [5.765, 8.173, 14.676], [5.76, 9.519, 12.738], [0.0, 0.085, 16.702], [0.0, 1.342, 18.659], [1.882, 2.68, 18.63], [1.807, 3.945, 16.677], [0.0, 0.078, 20.615], [0.0, 1.267, 22.66], [1.879, 2.659, 22.709], [1.917, 3.809, 20.664], [0.0, 5.385, 16.703], [0.0, 6.858, 18.517], [1.882, 8.246, 18.609], [1.924, 9.676, 16.778], [0.0, 5.426, 20.596], [0.0, 6.646, 22.779], [1.875, 8.289, 22.696], [1.811, 9.543, 20.534], [3.849, 0.086, 16.711], [3.849, 1.474, 18.542], [5.817, 2.68, 18.63], [5.892, 3.945, 16.677], [3.849, 0.111, 20.641], [3.849, 1.407, 22.799], [5.82, 2.659, 22.709], [5.782, 3.809, 20.664], [3.849, 5.393, 16.708], [3.849, 6.997, 18.646], [5.816, 8.246, 18.609], [5.775, 9.676, 16.778], [3.849, 5.396, 20.584], [3.849, 6.785, 22.644], [5.824, 8.289, 22.696], [5.888, 9.543, 20.534], [0.0, 0.085, 24.7], [0.0, 1.342, 26.657], [1.882, 2.68, 26.628], [1.807, 3.945, 24.675], [0.0, 0.078, 28.612], [0.0, 1.267, 30.658], [1.879, 2.659, 30.707], [1.917, 3.809, 28.661], [0.0, 5.385, 24.7], [0.0, 6.858, 26.515], [1.882, 8.246, 26.607], [1.924, 9.676, 24.775], [0.0, 5.426, 28.594], [0.0, 6.646, 30.777], [1.875, 8.289, 30.694], [1.811, 9.543, 28.532], [3.849, 0.086, 24.709], [3.849, 1.474, 26.539], [5.817, 2.68, 26.628], [5.892, 3.945, 24.675], [3.849, 0.111, 28.639], [3.849, 1.407, 30.797], [5.82, 2.659, 30.707], [5.782, 3.809, 28.661], [3.849, 5.393, 24.705], [3.849, 6.997, 26.644], [5.816, 8.246, 26.607], [5.775, 9.676, 24.775], [3.849, 5.396, 28.582], [3.849, 6.785, 30.642], [5.824, 8.289, 30.694], [5.888, 9.543, 28.532]]}, "superlattice_after_relaxing": {"cell_A": [[7.699, 0.0, 0.0], [0.0, 10.888, 0.0], [0.0, 0.0, 31.656]], "symbols": ["Al", "As", "Al", "As", "Al", "P", "Al", "P", "Al", "As", "Al", "P", "Al", "P", "Al", "P", "Al", "P", "Al", "P", "Al", "P", "Al", "P", "Al", "P", "Al", "P", "Al", "P", "Al", "P", "Al", "As", "Al", "As", "Al", "P", "Al", "P", "Al", "As", "Al", "P", "Al", "P", "Al", "P", "Al", "P", "Al", "P", "Al", "P", "Al", "P", "Al", "P", "Al", "P", "Al", "P", "Al", "P", "Zn", "S", "Zn", "S", "Zn", "S", "Zn", "S", "Zn", "S", "Zn", "S", "Cd", "S", "Cd", "S", "Zn", "S", "Zn", "S", "Cd", "S", "Zn", "S", "Cd", "S", "Zn", "S", "Cd", "S", "Cd", "S", "Zn", "S", "Zn", "S", "Zn", "S", "Zn", "S", "Zn", "S", "Zn", "S", "Cd", "S", "Cd", "S", "Zn", "S", "Zn", "S", "Cd", "S", "Zn", "S", "Cd", "S", "Zn", "S", "Cd", "S", "Cd", "S"], "positions_A": [[0.001, 10.979, 1.001], [7.692, 1.48, 2.983], [1.964, 2.857, 3.029], [1.936, 4.083, 0.947], [7.694, 10.95, 4.957], [7.691, 1.452, 6.867], [1.931, 2.796, 6.853], [1.937, 4.208, 4.957], [7.66, 5.433, 0.986], [7.695, 6.899, 2.929], [1.966, 8.308, 2.992], [1.942, 9.709, 1.11], [7.697, 5.545, 4.96], [7.693, 6.926, 6.88], [1.932, 8.277, 6.908], [1.938, 9.615, 4.963], [3.849, 0.151, 1.089], [3.858, 1.485, 3.028], [5.736, 2.887, 2.997], [5.761, 4.094, 0.973], [3.855, 0.104, 4.951], [3.857, 1.453, 6.883], [5.767, 2.83, 6.888], [5.762, 4.205, 4.958], [3.886, 5.484, 1.019], [3.855, 6.895, 2.938], [5.734, 8.313, 2.998], [5.757, 9.711, 1.113], [3.852, 5.583, 4.927], [3.855, 6.926, 6.87], [5.767, 8.286, 6.905], [5.761, 9.614, 4.964], [0.001, 10.978, 8.799], [7.69, 1.465, 10.799], [1.966, 2.843, 10.876], [1.938, 4.181, 8.848], [7.696, 10.976, 12.787], [7.7, 1.405, 14.727], [1.911, 2.756, 14.723], [1.94, 4.182, 12.83], [7.658, 5.56, 8.8], [7.692, 6.913, 10.81], [1.965, 8.314, 10.805], [1.938, 9.637, 8.843], [7.698, 5.525, 12.803], [7.7, 6.88, 14.721], [1.908, 8.246, 14.664], [1.934, 9.645, 12.766], [3.849, 0.132, 8.84], [3.859, 1.459, 10.805], [5.733, 2.88, 10.82], [5.759, 4.183, 8.837], [3.852, 0.136, 12.765], [3.848, 1.442, 14.715], [5.787, 2.752, 14.707], [5.76, 4.18, 12.808], [3.889, 5.603, 8.815], [3.857, 6.914, 10.778], [5.735, 8.327, 10.819], [5.761, 9.638, 8.847], [3.851, 5.572, 12.731], [3.849, 6.968, 14.599], [5.791, 8.242, 14.671], [5.765, 9.646, 12.782], [-0.0, 0.002, 16.58], [-0.001, 1.193, 18.601], [1.885, 2.538, 18.577], [1.814, 3.955, 16.696], [-0.0, -0.031, 20.585], [-0.0, 1.144, 22.634], [1.882, 2.533, 22.665], [1.919, 3.666, 20.61], [0.0, 5.465, 16.559], [-0.0, 6.761, 18.516], [1.886, 8.136, 18.548], [1.923, 9.488, 16.619], [-0.0, 5.286, 20.556], [-0.0, 6.527, 22.728], [1.88, 8.171, 22.63], [1.814, 9.443, 20.469], [3.85, -0.007, 16.522], [3.85, 1.316, 18.44], [5.814, 2.541, 18.572], [5.884, 3.954, 16.684], [3.85, 0.016, 20.584], [3.85, 1.28, 22.761], [5.818, 2.535, 22.671], [5.78, 3.665, 20.611], [3.849, 5.475, 16.568], [3.849, 6.896, 18.659], [5.812, 8.135, 18.55], [5.776, 9.488, 16.623], [3.85, 5.259, 20.561], [3.849, 6.654, 22.623], [5.818, 8.17, 22.627], [5.884, 9.443, 20.469], [-0.0, -0.049, 24.669], [0.002, 1.207, 26.632], [1.884, 2.552, 26.573], [1.808, 3.825, 24.626], [-0.002, -0.061, 28.595], [-0.014, 1.222, 30.622], [1.898, 2.637, 30.683], [1.92, 3.698, 28.588], [-0.0, 5.267, 24.652], [0.0, 6.741, 26.472], [1.885, 8.129, 26.582], [1.926, 9.54, 24.731], [-0.003, 5.303, 28.544], [-0.013, 6.612, 30.697], [1.912, 8.254, 30.77], [1.812, 9.403, 28.524], [3.85, -0.044, 24.671], [3.851, 1.338, 26.512], [5.819, 2.551, 26.594], [5.891, 3.823, 24.64], [3.851, -0.03, 28.615], [3.862, 1.322, 30.768], [5.8, 2.693, 30.757], [5.78, 3.693, 28.62], [3.85, 5.28, 24.701], [3.848, 6.869, 26.66], [5.811, 8.124, 26.573], [5.773, 9.54, 24.727], [3.853, 5.282, 28.617], [3.863, 6.651, 30.728], [5.788, 8.282, 30.758], [5.886, 9.405, 28.506]]}, "run_times": ["r²SCAN+rVV10 relaxation of a strained layer in VASP, 2 runs (32 atoms): 701 to 1,892 s each on 16 vCPUs (AMD EPYC).", "r²SCAN and HSE06 levels of a strained layer in VASP, 2 runs (32 atoms): 395 to 1,703 s each on 16 vCPUs (AMD EPYC, Intel Xeon).", "r²SCAN levels of a strained layer, without and with spin–orbit coupling, in VASP, 2 runs (32 atoms): 295 to 690 s each on 16 vCPUs (AMD EPYC).", "r²SCAN relaxation of the superlattice in VASP (128 atoms): 3,066 s on 60 vCPUs (AMD EPYC)."]}